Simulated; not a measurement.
{"formula": "Cs2BeVS4", "space_group": "Fddd", "property": "Bader charges", "method": {"name": "r²SCAN+rVV10, with Bader's analysis of the density", "program": "our DFT code", "known_error": "In our tests on over 100 crystals, our DFT code's and VASP's mean charges of an element differed by 0.01 e in the median, and by about 0.3 e at most, in perchlorates, where our DFT code's match a calculation with all the electrons."}, "notes": ["A Bader charge is not an oxidation state: in a salt it's usually smaller, and in an alloy it also counts how the atoms share the space.", "Our own script averages the atoms' charges, and gives any maximum of the density on a bond between two like atoms of a non-metal or metalloid to those atoms.", "Electrons between the atoms, as in an electride, count as an atom's unless the density has a maximum there.", "The remaining notes are on the crystal's structure and ground state.", "Without a U, r²SCAN+rVV10 can turn an insulating sulfide or selenide with moments into a metal, as r²SCAN did GaV₄S₈ in our tests, though most such metals had no gap in HSE06 either.", "r²SCAN+rVV10 can give a metal moments that are too large, or that the real one lacks, and can choose the wrong order."], "caution": "The crystal's structure or ground state is in some doubt; see the notes after the results.", "structure": {"origin_choice": 2, "cell": {"a": 5.473, "b": 13.649, "c": 24.389}, "sites": [["Cs", "16g", 0.125, 0.125, 0.3008], ["Be", "8a", 0.125, 0.125, 0.125], ["V", "8b", 0.125, 0.125, 0.625], ["S", "32h", 0.1151, 0.2872, 0.4232]], "relaxed_in": "r²SCAN+rVV10", "starting_structure": "a calculated one from the Alexandria database"}, "values": {"mean_charges_e": {"Cs": 0.83, "Be": 1.67, "V": 1.54, "S": -1.22}, "mean_basin_volumes_Å3": {"Cs": 37.9, "Be": 2.0, "V": 10.2, "S": 34.9}}, "ground_state": {"method": "r²SCAN+rVV10", "program": "our DFT code", "energy_above_hull_meV_per_atom": 46, "magnetic_order": "ferromagnetic", "kind_of_order_is_decided_in_this_method": false}, "notes_on_the_results": {"notes": ["The remaining notes are on the crystal's structure and ground state.", "The magnetic order is undecided, since the lowest states are too close to rank with confidence."]}, "run_times": {"this_property": ["Our DFT code, r²SCAN+rVV10 single point with Bader charges (16 atoms, 240 k-points, spin-polarised): 63 s on 16 vCPUs (Intel Xeon)."]}}